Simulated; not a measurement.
{"formula": "Ca3La2Pd2", "space_group": "C2/m", "property": "magnetic ground state among collinear orders", "method": {"name": "r²SCAN", "program": "dft", "known_error": "On metals with no moment on V to Ni or in an f shell in our tests, it told rightly whether a magnet has a net moment or is an antiferromagnet in 4 of 7, gave moments to 7 of 18 that have no magnetic order, and made weak magnets' moments several times too large. Its competing phases and elements may have used any of our builds. Put on one zero, their energies agreed within 0.13 meV per atom in nine of ten, but about one magnetic run in fifty ended in another state."}, "notes": ["The moments are spins alone, and a site's is that within a sphere whose radius is about 0.4 of its atom's shortest bond.", "A label such as Ca1 counts that element's sites, in the structure's order.", "r²SCAN can give a metal moments that are too large, or that the real one lacks, and can choose the wrong order."], "caution": "Some of these results are doubtful; see the notes after them.", "values": {"magnetic_order": "ferromagnetic", "kind_of_order_is_decided_in_this_method": false, "net_moment_μB_per_formula_unit": 0.8, "magnetisation_T": 0.042, "site_moments_μB": {"Ca1": 0.05, "La": 0.1}, "spin_polarisation_at_fermi_level_percent": -2, "list_of_orders": [{"order": "parallel spins", "energy_meV_per_magnetic_atom": 0}, {"order": "no moments", "energy_meV_per_magnetic_atom": 25}]}, "structure": {"cell": {"a": 12.901, "b": 3.959, "c": 9.433, "beta": 114.08}, "sites": [["Ca", "2a", 0, 0, 0], ["Ca", "4i", 0.1206, 0, 0.4272], ["La", "4i", 0.3237, 0, 0.1849], ["Pd", "4i", 0.3222, 0, 0.7727]], "relaxed_in": "r²SCAN", "starting_structure": "a calculated one from the Alexandria database"}, "ground_state": {"method": "r²SCAN", "program": "dft", "energy_above_hull_meV_per_atom": 43}, "notes_on_the_results": {"notes": ["By their coarse meshes of k-points, the list's energies can be several meV off.", "The polarisation is averaged over about 0.1 eV, and is negative since it favours the minority spin.", "The magnetic order is undecided, since a rougher run with opposed spins, which are slight within the atomic spheres, ended near or below parallel spins and wasn't followed up. The values are for the lowest of the other states.", "No state is clearly lower than this one, of those found from seven collinear starts. The list's distances and energies, per La, are from rougher runs with fewer k-points, on the structure relaxed from parallel spins. With the two compared states relaxed and with the full k-points, the best other state lies 18.6 meV per La higher. Most of the moment lies outside the spheres of the atoms that count as magnetic, so these energies aren't couplings between those atoms' spins. One rougher run, whose opposed spins are slight within the atomic spheres, ended 3.5 meV per La above parallel spins, and isn't counted among the other states. So parallel spins may lead by less or not at all."]}}